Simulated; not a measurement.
{"formula": "Ba6Bi2SbP", "space_group": "P2_1/c", "property": "lattice thermal conductivity", "of": {"temperature_K": 300}, "method": {"name": "harmonic phonons by finite displacements in r²SCAN+rVV10", "program": "Our DFT code for the forces and phonopy 4.13 for the interpolation, with our own scripts for the force constants and sums", "known_error": "In our tests of r²SCAN, 11 of 136 crystals with a measured structure had an imaginary mode, and in 7 crystals whose lowest mode was at 20i to 73i cm⁻¹, VASP's lay within 9 cm⁻¹ of it."}, "notes": ["Wavevectors q are in the reciprocal axes of the conventional cell.", "The vibrations are calculated without spin–orbit coupling, which can shift them with such heavy atoms.", "The remaining notes are on the crystal's structure and ground state.", "Without spin–orbit coupling, the gap in r²SCAN+rVV10 of a compound of Pb, Bi or Po can be far wider than the real one, as it is in PbTe and Bi₂Te₃.", "With spin–orbit coupling a gap in r²SCAN+rVV10 is usually too narrow, so it needn't be nearer the real one than the gap without."], "structure": {"cell": {"a": 8.42, "b": 9.091, "c": 14.648, "beta": 125.04}, "sites": [["Ba", "4e", 0.1304, 0.181, 0.4357], ["Ba", "4e", 0.2569, 0.6978, 0.4319], ["Ba", "4e", 0.3959, 0.0655, 0.2595], ["Bi", "4e", 0.2219, 0.0799, 0.7494], ["Sb", "2a", 0, 0, 0], ["P", "2d", 0.5, 0, 0.5]], "relaxed_in": "r²SCAN+rVV10", "starting_structure": "a calculated one from the Alexandria database"}, "values": {"conductivity_W_per_m_K": null}, "ground_state": {"method": "r²SCAN+rVV10", "program": "our DFT code", "energy_above_hull_meV_per_atom": 45, "magnetic_order": "none"}, "notes_on_the_results": {"notes": ["No conductivity was calculated, since the Boltzmann equation needs every phonon to be real.", "There are imaginary modes at 1 of the 8 wavevectors that were calculated. The lowest calculated mode is 10i cm⁻¹ at q = (1/2, 0, 0). It has 57% of its kinetic energy on Ba, 27% on Bi and 16% on Sb. So the crystal would probably distort at 0 K, unless zero-point motion prevents it. Heat can make such a structure stable, which harmonic phonons can't show."]}, "run_times": {"this_property": ["Our DFT code, r²SCAN+rVV10 single point, 145 runs: from 30 s (20 atoms, 64 k-points) to 5.5 min (40 atoms, 32 k-points) on 16 vCPUs, summing to 4.2 h.", "Our DFT code, r²SCAN DFPT permittivity and Born charges with their ground state (20 atoms, 24 k-points, further k-points of its own for the field's response): 2.7 min on 16 vCPUs (AMD EPYC).", "phonopy, phonon spectrum and thermal properties from given force constants (20 atoms): 8 s on 4 vCPUs (Intel Xeon).", "phonopy, phonon density of states from given force constants (20 atoms): 2 s on 4 vCPUs (Intel Xeon).", "Together these used 68 vCPU-hours."]}}